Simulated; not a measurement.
{"formula": "Cd3Se2S", "space_group": "Cc", "property": "point defect", "of": {"defect": "interstitial H"}, "method": {"name": "r²SCAN+rVV10 supercell at one k-point, searched from several starting structures in PBEsol, corrected for its size, and set against HSE06's band edges", "program": "VASP 6.6.1, with our DFT code for the band edges and the permittivity, and pydefect 0.10.1 for the correction", "known_error": "Hydrogen's levels were 0.07 eV from measured ones on average in eight semiconductors; formation energies were 0.5 eV off for Schottky and Frenkel pairs, nearly all in halides, and a like calculation of neutral oxygen vacancies was 0.8 eV off."}, "notes": ["Charges from +1 to −1 were calculated, in a supercell of 48 atoms whose images lie 11.2 Å apart. There, at one mean-value k-point, away from Γ, VASP relaxed eleven defect structures with PBEsol, and then, with r²SCAN+rVV10, the best at each charge that the defect held. A relaxation stops, often at its first step in the second functional, once it is predicted to gain under 4 meV more in the first or 8 meV in the second, and that gain is counted. One that runs out of steps may have up to 50 meV left. The size correction (after Kumagai and Oba) uses a static permittivity of 9.6.", "H₂ is taken as no richer than at 1000 K and 1 bar, and all else is at 0 K. Steam and hydrogen's other gaseous compounds are counted only as solids at 0 K, so in a crystal that hydrogen reduces easily the true formation energy is higher.", "The remaining notes are on the crystal's structure and ground state.", "The gap in r²SCAN+rVV10 is typically 20 to 30% too narrow, by our tests."], "caution": "Some of these results are doubtful; see the notes after them.", "values": {"host_band_gap_eV": 1.69, "stable_charges": [1, -1], "further_charges_may_be_stable": true, "transition_levels": [{"charges": "+1/-1", "above_valence_band_eV": 1.66, "below_conduction_band_eV": 0.03}], "formation_energy_with_fermi_level_at_valence_band_top_eV": {"+1": 0.45, "-1": 3.77}, "formation_energy_with_fermi_level_in_mid_gap_eV": 1.29, "growth_for_these_energies": {"favours_the_defect": "most", "chemical_potentials_from_elements_at_0_K_eV": {"H": -0.71}, "in_equilibrium_with": ["H₂ gas at 1000 K and 1 bar"]}}, "structure": {"cell": {"a": 7.366, "b": 12.766, "c": 7.362, "beta": 109.42}, "sites": [["Cd", "4a", 0, 0.0779, 0], ["Cd", "4a", 0.0025, 0.2439, 0.5121], ["Cd", "4a", 0.0154, 0.4163, 0.0131], ["Se", "4a", 0.3802, 0.084, 0.1332], ["Se", "4a", 0.3814, 0.2524, 0.6327], ["S", "4a", 0.3809, 0.4185, 0.1338]], "relaxed_in": "r²SCAN+rVV10", "starting_structure": "a calculated one from the Alexandria database"}, "ground_state": {"method": "r²SCAN+rVV10", "program": "our DFT code", "energy_above_hull_meV_per_atom": 3, "magnetic_order": "none"}, "notes_on_the_results": {"notes": ["Aligned by the mean electrostatic potential, HSE06's valence-band top lies 0.29 eV below r²SCAN+rVV10's, and its conduction-band bottom 0.25 eV above r²SCAN+rVV10's, whose gap is 1.14 eV with the supercell's settings. Unless it is said below, a deep level stays put while those edges move, so its depth changes by that edge's shift.", "The level (+1/−1) takes more than one electron at once, but there the charge 0 lies 0.01 eV higher by a hydrogen-like estimate, so near that a negative U isn't shown.", "At a charge of +1, it has 1 S at 1.32 Å. At a charge of −1, it has 3 Cd at 2.02 to 2.21 Å.", "The level (+1/−1) lies inside r²SCAN's own conduction band, and would leave the gap if it moved with that edge to HSE06's. The level (+1/−1) lies so near the conduction-band bottom that the charge −1 may not be stable. Only its likeliest places were calculated, so a lower one may have been missed. Only the nearest neighbours are listed, so longer bonds may be left out."]}, "run_times": {"this_property": ["Our DFT code, r²SCAN single point, 2 runs (12 atoms): 14 s (3×3×3 k-mesh) and 37 s (5×5×5 k-mesh) on 4 vCPUs (AMD EPYC).", "Our DFT code, r²SCAN single point with band energies (12 atoms, 3×3×3 k-mesh, bands at 78 k-points): 16 s on 16 vCPUs (AMD EPYC).", "Our DFT code, r²SCAN single point with band energies, 2 runs (12 atoms): 17 s (4×4×4 k-mesh, bands at 4 k-points) and 18 s (3×3×3 k-mesh, bands at 11 k-points) on 4 vCPUs (AMD EPYC).", "Our DFT code, HSE06 single point with band energies (12 atoms, 60 k-points, bands at 1 k-point): 3.4 min on 16 vCPUs (AMD EPYC).", "Our DFT code, r²SCAN DFPT Γ-point phonons, permittivity and Born charges with their ground state (12 atoms, 80 k-points, 6×6×6 k-mesh for the density and further k-points of its own for the field's response): 5.8 min on 16 vCPUs (AMD EPYC).", "pydefect, finite-size charge corrections, 11 runs: 2 to 3 s each on 4 vCPUs (AMD EPYC), summing to 30 s.", "Its runs, timed or not, include those on the perfect crystal, and any on an element, but not those behind its hull of competing phases."]}}